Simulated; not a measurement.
{"formula": "Cs2NaAsO4", "space_group": "P2_1/m", "property": "large polarons", "method": {"name": "r²SCAN, by Fröhlich's model and Feynman's solution of it, from the band masses, the Born charges and the vibrations at Γ", "program": "dft", "known_error": "In our tests on six simple semiconductors and halides, the electrons' coupling lay within 20% of the value that follows from measurements in five (listed by Devreese, arXiv:cond-mat/0004497) and was half of it in CuCl (whose measured phonon we took from memory), and holes, edges of d or f bands and compounds of Pb, Bi or Po weren't tested."}, "notes": ["Spin–orbit coupling is left out. Where an edge is made of the levels of As, other than s levels, it can change that carrier's mass severalfold, and the other values change with the mass.", "Masses are in electron masses, at the polar phonons' energy from each band edge, and α is the Fröhlich coupling. The model leaves out short-range forces, which can trap a carrier whatever its α.", "Here k is in the reciprocal vectors of the cell that is given.", "The remaining notes are on the crystal's structure and ground state.", "The gap in r²SCAN is typically 20 to 30% too narrow, by our tests."], "structure": {"cell": {"a": 6.052, "b": 6.158, "c": 8.29, "beta": 92.25}, "sites": [["Cs", "2e", 0.1639, 0.25, 0.1878], ["Cs", "2e", 0.7017, 0.25, 0.4934], ["Na", "2e", 0.6389, 0.25, 0.9775], ["As", "2e", 0.2132, 0.25, 0.7613], ["O", "2e", 0.2023, 0.25, 0.5567], ["O", "2e", 0.9526, 0.25, 0.8306], ["O", "4f", 0.3543, 0.0283, 0.8325]], "relaxed_in": "r²SCAN", "starting_structure": "a measured one from the Crystallography Open Database"}, "values": {"electron_frohlich_coupling": 3.39, "electron_polaron_binding_meV": 112, "electron_polaron_mass_m_e": 0.88, "hole_frohlich_coupling": 13.6, "hole_polaron_binding_meV": null, "hole_polaron_mass_m_e": null, "mean_longitudinal_polar_phonon_meV": 32}, "ground_state": {"method": "r²SCAN", "program": "dft", "energy_above_hull_meV_per_atom": 0, "magnetic_order": "none"}, "notes_on_the_results": {"notes": ["ε∞ is 2.75 and ε₀ is 7.95, and 1/ε∞ − 1/ε₀, as a mean over directions, is 0.237. The longitudinal polar modes that screen most lie between 13 and 103 meV. One mean stands for them only roughly.", "Electrons, at Γ: the conductivity mass is 0.42, and α uses ⟨√m⟩² = 0.41. Summed over the polar modes, α is 3.39, and with a mean phonon of 32 meV the length √(ħ/2mω) is 17.1 Å. The polaron is bound by 112 meV, and its mass is 0.88.", "Holes, at the zone-boundary point k = (0.5, 0, −0.5): the conductivity mass is 5.2, and α uses ⟨√m⟩² = 6.6. Summed over the polar modes, α is 13.58, and with a mean phonon of 31 meV the length √(ħ/2mω) is 4.3 Å. The polaron is bound by 701 meV, and its mass is 5200. With the band's anisotropy, the coupling adds to the polaron's mass, to first order, as α = 19.62 would in a round band. By direction and band, the masses run from about 1.9 to 44 or more, so one mass stands for them only roughly. The polaron's binding and mass count as no value, since so strongly coupled a carrier may well trap itself and hop, which a large polaron's model doesn't describe. Many carriers would lie further from the edge than the band was followed, so the conductivity mass and the polaron's mass are rough. At Γ the valence bands are within 0.02 eV of this edge, which a parabola with that conductivity mass wouldn't be, so the holes' values are rough.", "Each band within 0.12 eV of an edge is calculated out to 0.4 Å⁻¹ from it, and interpolated smoothly between the calculated directions. The conductivity mass is from the carriers' mean squared speed in those bands, by Boltzmann's weights. Their kT is set to two fifths of the phonons' energy, so that a parabolic band's current would be carried at that energy.", "For the coupling and the range of masses, a band is taken as a parabola in each direction, which understates α and the polaron's mass where it flattens further out. Where it doesn't reach the phonons' energy, the parabola is fitted where it comes nearest to that, and is rough. In the coupling, a split-off band counts by its Boltzmann factor at 300 K, or is left out if it's over 0.04 eV away and flat in some direction. A polaron's mass is the conductivity mass times the factor that Feynman's whole solution gives for the ellipsoid that best fits its band."]}, "run_times": {"this_property": ["r²SCAN DFPT Γ-point phonons, permittivity and Born charges with their ground state (16 atoms, 36 k-points, further k-points of its own for the field's response): 30 s on 16 vCPUs (AMD EPYC).", "r²SCAN single point with band energies, 2 runs (16 atoms, 36 k-points, bands at 105 k-points): 13 to 15 s each on 16 vCPUs (AMD EPYC).", "r²SCAN single point with band energies, 2 runs (16 atoms, 36 k-points, bands at 10 k-points): 8 to 10 s each on 4 vCPUs (AMD EPYC).", "r²SCAN single point with band energies, 5 runs (16 atoms, 36 k-points, bands at 10 k-points): 6 to 24 s each on 4 vCPUs (Intel Xeon), summing to 67 s.", "Together these used 21 vCPU-minutes."]}}